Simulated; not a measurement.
{"formula": "Ra2CdPoO6", "space_group": "Fm-3m", "property": "spin–orbit splittings at the band edges", "method": {"name": "r²SCAN with spin–orbit coupling", "program": "dft", "known_error": "In our tests on 11 semiconductors with no atom heavier than tellurium, r²SCAN's split-off energies were typically 5% under the measured ones (in Carrier and Wei, arXiv:cond-mat/0403409), while its gaps are usually too narrow, and its spin splittings have had only one test against measurement (Sakano et al., arXiv:1205.3005)."}, "notes": ["The bands, and so the gap, were made self-consistent with spin–orbit coupling, with no atom moved.", "The crystal has an inversion, which with time reversal keeps every level twofold, so no band's spins are split.", "The remaining notes are on the crystal's structure and ground state.", "Nearly all the compounds of Po and Ra from which the hull is built are copies of like elements' compounds, so a missing competing phase is likelier than usual.", "Without spin–orbit coupling, the gap in r²SCAN of a compound of Pb, Bi or Po can be far wider than the real one, as it is in PbTe and Bi₂Te₃."], "values": {"r²SCAN_gap_without_the_coupling_eV": 0.14, "r²SCAN_gap_with_the_coupling_eV": 0.15, "valence_top_at": "Γ", "conduction_bottom_at": "Γ", "valence_spin_splitting_meV": 0, "valence_spin_splitting_coefficient_α_eV_Å": 0, "conduction_spin_splitting_meV": 0, "conduction_spin_splitting_coefficient_α_eV_Å": 0}, "structure": {"cell": {"a": 8.636}, "sites": [["Ra", "8c", 0.25, 0.25, 0.25], ["Cd", "4a", 0, 0, 0], ["Po", "4b", 0.5, 0.5, 0.5], ["O", "24e", 0.2625, 0, 0]], "relaxed_in": "r²SCAN", "starting_structure": "a guess, made by putting other elements into another crystal's structure, with its cell estimated from like compounds, by learned potentials and a fit to DFT's volumes"}, "ground_state": {"method": "r²SCAN", "program": "dft", "energy_above_hull_meV_per_atom": 0, "magnetic_order": "none"}, "notes_on_the_results": {"notes": ["Without the coupling, neither edge is a threefold level that lies clear of the other bands, so no split-off energy is given."]}, "run_times": {"this_property": ["r²SCAN+SOC single point with band energies (10 atoms, 5×5×5 k-mesh, with a search for the band edges over many further k-points): 36 s on 16 vCPUs (Intel Xeon)."]}}